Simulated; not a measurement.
{"material": "amorphous SiO₂/largely crystalline HfO₂ with an oxide layer of Tl, at 10.9×10¹⁴ cations/cm²", "family": "thinner and thicker dipole layers between amorphous silica and largely crystalline hafnia", "design": {"dopant": "Tl", "codopant": null, "share": 50, "cations": 12}, "added_cations_1e14_per_cm2": {"Tl": 10.88}, "method": "Learned potentials made this structure. NEP89 quenched the two films, and PET-MAD relaxed them, and then, with every mass set to 25 u, melted the middle of the stack at 5000 K, held it at 3200 K for 4.5 ps, cooled it to 1400 K in 9 ps and then to 100 K, and relaxed it. r²SCAN at 500 eV (PAW, Γ point, dipole correction) then relaxed it for up to 12 steps, towards 0.12 eV/Å. Atoms tagged 0 stayed where the potentials put them, and those tagged 2 moved as one body. The undoped stacks' and crystalline oxides' values were calculated beforehand in the DFT code, with the same PAW files. A threshold shift is the vacuum step of a blank, which is the same stack with a layer of HfO₂, less this stack's. The blank's layer has as many cations as this one. What HSE06 adds to the blank is taken from a blank with eight. No cell was tested for whether bonds still join the silica to the hafnia.", "check_against_measurements": "At this dose the method failed its check. With La, Al and Y, mean shifts from the blank were 0.37 V off, where predicting no shift gives 0.29, though the three came out in the measured order. From the stack with no layer, which wasn't the check's zero, they were 0.20 V off. The measured values were interpolated or scaled from other doses, and the other elements and quantities are unchecked at this one. No measured shift was compared for Tl.", "limits": "There is no silicon channel, gate metal or fixed charge, and the layer was put at the interface by hand. The potentials have no explicit long-range electrostatics. PET-MAD's energies favour large dipoles more than r²SCAN's do, so it probably exaggerates differences between layers. The slab's free faces can set its gap. The melt's height is fixed by an assumed volume for each oxide, which the added thickness mostly repeats.", "note": "This is one small glass. Its step scatters from glass to glass by 0.6 to 1.2 V, depending on the layer, so only the mean of many is a prediction. A state's shares are as the DFT code divides it among the atoms, and another division would give other shares.", "zero_of_the_shifts": "The blank only adds HfO₂ to HfO₂, which should shift nothing, yet its vacuum step lies 0.41 ± 0.05 V from that of the stack with no layer, for an unknown cause. So the zero of these shifts is unsure by about that much, and those from the blank were mostly more negative than the measured ones.", "threshold_shift_of_all_cells_V": {"mean": -1.462, "standard_error": 0.076, "cells": 119, "mean_from_the_stack_with_no_layer": -1.042}, "r2SCAN": {"vacuum_step_hafnia_less_silica_eV": -1.182, "slab_gap_eV": 2.659, "highest_filled_state_shares": {"O": 0.44, "Si": 0.02, "Hf": 0.01, "Tl": 0.53}, "lowest_empty_state_shares": {"O": 0.27, "Si": 0.01, "Hf": 0.03, "Tl": 0.7}, "threshold_shift_V": -0.382, "largest_force_left_eV_per_angstrom": 0.48, "dopants": {"Tl": {"effective_coordination_number": 3.07, "oxygen_bond_angstrom": 2.542, "share_of_its_oxygens_on_Si": 0.54, "share_of_its_oxygens_on_Hf": 0.46}}, "Si_O_Si_bridges": 45, "oxygens_on_one_Si": 6, "O_O_bonds": 0}, "structure_from_the_learned_potentials": {"cell_angstrom": [10.5, 10.5, 31.0], "elements": "O O O O O O Si O O O O O Si Si O O Si O O Si O O Si Si O O O Si O Si Si O O O O O Si O O O Si O O Si Si Si O Si Si Si Si Si O O Si Si O O O O O Si O O Si O O O O O O O Hf O Hf Hf O Hf Hf Hf O Hf O O O O O O O Hf Hf O Hf Hf O O O O Hf O O O Hf O O O O Hf O O O O O Hf O O O Hf Hf Hf O Hf O O O Hf Hf O O O O O O O O O O Hf Hf O O O Hf O Tl O Tl O Tl Tl Tl Tl Tl Tl Tl Tl O O Tl O Tl O", "tags": "110111010000111101000011111101010110011010100010111110011111100110000001211121212222122121212111212211212112111221112111122221221122122221211122111111111111111111", "positions_angstrom": [[6.403, 3.56, 11.433], [5.456, 1.832, 13.212], [5.738, 10.232, 6.57], [1.952, 4.361, 12.487], [10.288, 5.112, 11.18], [5.007, 2.552, 9.464], [6.43, 6.566, 7.798], [9.31, 7.786, 11.238], [1.25, 0.537, 7.683], [0.655, 1.933, 5.562], [3.642, 8.702, 7.008], [6.142, 5.999, 9.32], [5.848, 3.418, 12.961], [4.96, 6.524, 10.31], [10.05, 1.34, 9.367], [5.123, 9.72, 12.725], [0.728, 7.141, 8.199], [2.294, 1.995, 9.632], [9.621, 7.134, 5.652], [8.644, 1.46, 8.537], [10.139, 5.967, 7.956], [3.02, 0.403, 5.89], [3.399, 5.159, 12.419], [9.096, 8.926, 12.407], [5.993, 7.606, 14.131], [0.837, 6.651, 15.152], [7.032, 3.95, 13.932], [0.352, 4.048, 12.314], [0.461, 9.756, 5.457], [6.082, 8.351, 12.748], [0.999, 1.764, 8.719], [3.371, 6.631, 12.986], [2.16, 6.698, 7.547], [0.897, 7.175, 9.82], [0.229, 2.449, 11.957], [4.944, 6.432, 7.084], [1.363, 0.512, 6.066], [7.708, 2.54, 9.316], [7.513, 9.08, 12.508], [7.773, 0.113, 8.311], [3.822, 1.455, 9.636], [8.379, 9.39, 6.14], [6.482, 0.959, 10.986], [7.14, 9.61, 7.198], [4.124, 10.233, 6.947], [3.674, 7.267, 7.719], [3.944, 0.868, 11.16], [10.28, 2.947, 6.547], [0.043, 6.726, 11.144], [8.539, 3.326, 14.172], [0.734, 7.718, 13.983], [6.432, 2.44, 10.266], [0.252, 1.08, 14.289], [0.056, 8.493, 7.603], [9.87, 8.713, 6.151], [5.301, 0.678, 12.07], [1.896, 8.84, 14.13], [0.9, 7.048, 12.466], [4.479, 4.222, 13.23], [8.672, 3.063, 15.745], [9.766, 10.386, 12.067], [9.252, 5.818, 6.6], [8.962, 2.128, 7.085], [5.625, 7.493, 11.422], [9.982, 1.29, 12.895], [9.746, 4.379, 5.956], [3.961, 7.389, 9.314], [6.796, 8.162, 7.861], [7.65, 5.815, 7.006], [4.055, 0.388, 8.441], [0.745, 3.134, 7.863], [9.731, 8.416, 13.822], [5.222, 6.747, 24.013], [8.874, 0.3, 18.063], [5.054, 0.549, 20.083], [8.712, 5.61, 20.254], [5.222, 2.863, 25.486], [6.952, 8.129, 21.44], [3.472, 4.159, 25.116], [1.725, 0.817, 19.867], [1.722, 2.864, 25.488], [6.974, 9.41, 25.114], [10.472, 0.38, 23.728], [6.972, 2.91, 23.532], [10.471, 1.967, 19.812], [5.225, 8.116, 25.484], [5.222, 0.056, 25.538], [1.728, 1.817, 21.82], [3.47, 2.909, 23.531], [1.692, 5.801, 19.96], [3.472, 9.41, 25.114], [0.294, 9.942, 20.344], [6.97, 4.16, 25.116], [0.017, 3.216, 21.437], [8.449, 9.404, 21.025], [1.636, 5.981, 18.032], [3.472, 0.382, 23.724], [5.101, 10.43, 18.251], [8.72, 6.746, 24.014], [10.476, 8.16, 23.527], [5.455, 9.418, 21.21], [8.779, 1.75, 21.848], [10.473, 9.407, 25.115], [1.724, 4.392, 21.64], [3.474, 5.632, 23.727], [6.958, 1.468, 19.976], [5.189, 1.772, 21.892], [1.722, 6.746, 24.012], [3.109, 9.937, 20.498], [3.39, 4.588, 19.776], [8.701, 4.278, 21.744], [8.723, 8.115, 25.485], [8.722, 0.056, 25.543], [6.986, 3.016, 21.38], [7.184, 4.32, 19.699], [10.429, 4.597, 19.855], [10.473, 2.907, 23.534], [8.908, 0.616, 19.974], [10.307, 8.316, 21.361], [3.469, 3.256, 21.392], [3.629, 7.092, 19.84], [5.224, 1.496, 24.013], [3.474, 8.159, 23.529], [1.722, 5.305, 25.539], [5.222, 5.306, 25.54], [5.223, 5.641, 19.833], [1.722, 1.496, 24.015], [8.724, 2.865, 25.489], [7.011, 6.908, 19.87], [5.296, 4.242, 21.414], [8.719, 5.305, 25.542], [6.971, 5.632, 23.726], [1.71, 7.35, 21.701], [6.976, 8.16, 23.528], [1.722, 8.114, 25.483], [6.975, 0.384, 23.726], [1.723, 0.055, 25.541], [3.632, 8.263, 21.427], [10.471, 4.16, 25.118], [1.793, 0.513, 17.931], [5.226, 6.947, 21.893], [8.714, 6.961, 21.908], [8.724, 1.497, 24.017], [10.47, 5.632, 23.728], [3.223, 8.642, 17.827], [9.826, 4.216, 13.607], [0.387, 2.548, 16.555], [3.535, 1.938, 19.8], [6.626, 3.451, 17.403], [3.851, 1.507, 16.965], [2.668, 8.783, 11.515], [2.517, 0.614, 14.147], [6.68, 7.407, 16.607], [3.21, 4.818, 16.772], [3.733, 7.335, 15.035], [10.038, 5.982, 16.879], [8.52, 1.947, 13.266], [5.356, 5.554, 17.883], [7.518, 0.524, 16.089], [10.269, 7.087, 19.855], [0.073, 9.365, 17.11], [4.04, 5.32, 10.9]]}, "structure_after_r2SCAN": {"cell_angstrom": [10.5, 10.5, 31.0], "elements": "O O O O O O Si O O O O O Si Si O O Si O O Si O O Si Si O O O Si O Si Si O O O O O Si O O O Si O O Si Si Si O Si Si Si Si Si O O Si Si O O O O O Si O O Si O O O O O O O Hf O Hf Hf O Hf Hf Hf O Hf O O O O O O O Hf Hf O Hf Hf O O O O Hf O O O Hf O O O O Hf O O O O O Hf O O O Hf Hf Hf O Hf O O O Hf Hf O O O O O O O O O O Hf Hf O O O Hf O Tl O Tl O Tl Tl Tl Tl Tl Tl Tl Tl O O Tl O Tl O", "tags": "110111010000111101000011111101010110011010100010111110011111100110000001211121212222122121212111212211212112111221112111122221221122122221211122111111111111111111", "positions_angstrom": [[6.398, 3.569, 11.438], [5.446, 1.84, 13.206], [5.738, 10.232, 6.57], [1.92, 4.406, 12.415], [10.245, 5.214, 11.081], [5.009, 2.562, 9.458], [6.43, 6.566, 7.798], [9.34, 7.921, 11.218], [1.25, 0.537, 7.683], [0.655, 1.933, 5.562], [3.642, 8.702, 7.008], [6.142, 5.999, 9.32], [5.842, 3.426, 12.969], [4.968, 6.546, 10.307], [10.051, 1.319, 9.348], [5.11, 9.734, 12.705], [0.728, 7.141, 8.199], [2.301, 2.004, 9.612], [9.621, 7.134, 5.652], [8.644, 1.46, 8.537], [10.139, 5.967, 7.956], [3.02, 0.403, 5.89], [3.386, 5.186, 12.426], [9.105, 9.033, 12.408], [6.055, 7.64, 14.088], [0.765, 6.755, 15.239], [7.03, 3.957, 13.941], [0.31, 4.131, 12.185], [0.461, 9.756, 5.457], [6.102, 8.403, 12.701], [0.999, 1.764, 8.719], [3.348, 6.634, 13.053], [2.16, 6.698, 7.547], [0.903, 7.235, 9.813], [0.126, 2.566, 11.769], [4.944, 6.432, 7.084], [1.363, 0.512, 6.066], [7.711, 2.546, 9.312], [7.512, 9.174, 12.479], [7.773, 0.113, 8.311], [3.827, 1.463, 9.631], [8.379, 9.39, 6.14], [6.48, 0.973, 10.982], [7.14, 9.61, 7.198], [4.124, 10.233, 6.947], [3.674, 7.267, 7.719], [3.945, 0.886, 11.154], [10.28, 2.947, 6.547], [0.029, 6.815, 11.133], [8.573, 3.412, 14.19], [0.685, 7.762, 14.002], [6.434, 2.454, 10.265], [0.551, 1.431, 14.139], [0.056, 8.493, 7.603], [9.87, 8.713, 6.151], [5.298, 0.695, 12.062], [1.837, 8.889, 14.055], [0.84, 7.037, 12.507], [4.46, 4.222, 13.225], [8.864, 3.354, 15.753], [9.819, 10.475, 12.136], [9.252, 5.818, 6.6], [8.962, 2.128, 7.085], [5.646, 7.534, 11.393], [10.082, 1.431, 12.867], [9.746, 4.379, 5.956], [3.961, 7.389, 9.314], [6.796, 8.162, 7.861], [7.65, 5.815, 7.006], [4.055, 0.388, 8.441], [0.745, 3.134, 7.863], [9.67, 8.438, 13.824], [6.139, 8.728, 24.38], [9.655, 1.807, 18.633], [5.933, 2.558, 20.392], [9.618, 7.543, 20.594], [6.138, 4.844, 25.853], [7.867, 10.062, 21.795], [4.389, 6.14, 25.483], [2.638, 2.717, 20.145], [2.639, 4.845, 25.856], [7.89, 11.392, 25.481], [11.389, 2.362, 24.095], [7.889, 4.891, 23.899], [11.364, 3.868, 20.17], [6.141, 10.097, 25.851], [6.139, 2.037, 25.905], [2.631, 3.778, 22.201], [4.387, 4.89, 23.898], [2.582, 7.762, 20.424], [4.389, 11.391, 25.481], [1.242, 11.874, 20.791], [7.887, 6.141, 25.483], [0.931, 5.122, 21.804], [9.404, 11.356, 21.576], [2.612, 7.8, 18.406], [4.389, 2.363, 24.092], [6.184, 12.801, 18.49], [9.637, 8.727, 24.381], [11.392, 10.141, 23.895], [6.424, 11.331, 21.342], [9.712, 3.703, 22.256], [11.389, 11.388, 25.482], [2.606, 6.359, 22.059], [4.39, 7.613, 24.094], [7.915, 3.446, 20.37], [6.09, 3.704, 22.233], [2.638, 8.727, 24.379], [4.076, 11.943, 20.869], [4.262, 6.56, 20.253], [9.6, 6.219, 22.082], [9.639, 10.096, 25.852], [9.638, 2.038, 25.91], [7.896, 4.989, 21.736], [8.079, 6.278, 20.035], [11.374, 6.535, 20.261], [11.39, 4.888, 23.901], [9.82, 2.501, 20.434], [11.219, 10.253, 21.753], [4.352, 5.186, 21.784], [4.575, 9.047, 20.176], [6.14, 3.478, 24.381], [4.39, 10.14, 23.896], [2.639, 7.286, 25.906], [6.138, 7.287, 25.908], [6.198, 7.531, 20.118], [2.639, 3.477, 24.383], [9.64, 4.846, 25.856], [7.918, 8.856, 20.207], [6.204, 6.172, 21.75], [9.635, 7.286, 25.909], [7.888, 7.613, 24.094], [2.648, 9.296, 22.058], [7.892, 10.141, 23.896], [2.638, 10.095, 25.85], [7.891, 2.365, 24.093], [2.64, 2.036, 25.909], [4.586, 10.235, 21.735], [11.388, 6.141, 25.485], [2.633, 2.195, 18.291], [6.15, 8.942, 22.287], [9.628, 8.875, 22.262], [9.641, 3.478, 24.384], [11.387, 7.613, 24.095], [4.299, 9.389, 17.653], [9.816, 4.322, 13.506], [0.81, 3.802, 15.75], [4.379, 3.93, 20.14], [7.522, 4.717, 17.81], [4.471, 2.669, 16.732], [2.628, 8.856, 11.58], [2.652, 0.548, 14.621], [7.56, 7.915, 15.887], [3.941, 5.782, 17.872], [3.695, 7.426, 15.11], [10.877, 7.371, 17.5], [8.618, 1.998, 13.366], [5.961, 7.26, 18.243], [7.966, 1.163, 17.064], [11.197, 9.038, 20.216], [0.969, 11.035, 17.743], [4.054, 5.361, 10.925]]}, "run_times": ["melt and quench of 2 cells with the learned potential PET-MAD, 64 runs (162 atoms): 2,665 to 5,609 s each on 4 vCPUs (AMD EPYC, Intel Xeon).", "r²SCAN relaxation, 119 runs (162 atoms): 107 to 829 s each on 16 vCPUs (AMD EPYC, Intel Xeon).", "HSE06 single point, 4 runs (162 atoms): 426 to 900 s each on 16 vCPUs (AMD EPYC, Intel Xeon)."]}